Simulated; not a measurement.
{"formula": "YCo4B", "space_group": "P6/mmm", "property": "surface energy and work function", "of": {"face": "(0 0 0 1)", "terminations": ["YCo2, with 3 Co at 1.93 Å beneath it as cut", "3 Co, with YB2 at 1.45 Å beneath it as cut"]}, "method": {"name": "r²SCAN on a slab", "program": "dft", "known_error": "In our r²SCAN tests on four faces of Fe and Ni, work functions were 0.25 to 1.0 eV too low, and Fe's mean surface energy matched measurement; other magnets' are untested."}, "notes": ["The slab was started in the crystal's magnetic order, and no other was tried at the face.", "The surface stress is rough: in our test on one face of a metal, it went from 0.8 to 1.9 N/m with the mesh and the thickness.", "The moments are sizes, for each element's outermost atoms, however deep those lie. Each is within a sphere whose radius is about 0.4 of its atom's shortest bond, so a change in that bond at the face changes the value by that alone.", "The cut breaks 27.5 Co–Co (2.40 to 2.42 Å), 27.5 Y–Co (3.16 to 3.18 Å) and 4.6 Y–Y (3.38 Å) bonds per nm², for the two new faces together.", "The slab's two sides differ, so its energy and stress are their means, and any pair of numbers is in the order of the terminations.", "The slab is bare and stoichiometric. A learned potential (PET-OMat) chose its cut and starting positions, from which r²SCAN relaxed it, with its middle held. A reconstruction may have been missed, and no other thickness was tried.", "The remaining notes are on the crystal's structure and ground state.", "r²SCAN puts the magnetic metals Cr, Fe and Co too low in energy beside many of their compounds, so one that has been made can seem unstable, most of all where that element is among its competing phases.", "r²SCAN can give a metal moments that are too large, or that the real one lacks, and can choose the wrong order."], "caution": "The crystal's structure or ground state is in some doubt; see the notes after the results.", "structure": {"cell": {"a": 5.023, "c": 6.759}, "sites": [["Y", "1a", 0, 0, 0], ["Y", "1b", 0, 0, 0.5], ["Co", "2c", "1/3", "2/3", 0], ["Co", "6i", 0.5, 0, 0.2859], ["B", "2d", "1/3", "2/3", 0.5]], "relaxed_in": "r²SCAN", "starting_structure": "a measured one from the Crystallography Open Database", "slab": {"atoms": 24, "thickness_A": 13.5, "surface_cell": {"a": 4.99, "b": 4.99, "gamma": 118.6}}}, "values": {"mean_surface_energy_J_per_m2": 2.16, "work_function_eV": [3.82, 4.53], "mean_tensile_surface_stress_averaged_over_directions_N_per_m": 0.6, "outer_atoms_move_out_from_slab_middle_A": [{"Y": 0.0, "Co": -0.05}, {"Co": -0.06}], "moment_within_spheres_of_topmost_atoms_μB": [{"Co": 1.92}, {"Co": 1.27}], "their_moment_within_spheres_in_the_crystal_μB": [{"Co": 1.92}, {"Co": 1.16}]}, "ground_state": {"method": "r²SCAN", "program": "dft", "energy_above_hull_meV_per_atom": 57, "magnetic_order": "ferromagnetic", "kind_of_order_is_decided_in_this_method": false}, "notes_on_the_results": {"notes": ["The remaining notes are on the crystal's structure and ground state.", "The magnetic order is undecided, since no other order was obtained on this structure.", "A distortion to a lower symmetry strains the crystal by up to 1.4% and shifts atoms by up to 0.03 Å, which is averaged out in the structure that is given."]}, "run_times": {"this_property": ["The learned potential PET-OMat, first guess at the structure, which DFT may not use (12 atoms): 12 s on 4 vCPUs (AMD EPYC).", "The learned potential PET-OMat, screening and relaxations of candidate slabs, 3 runs (at most 96 atoms): from 70 s (1 face) to 3.8 min (12 faces) on 16 vCPUs, summing to 6.3 min.", "r²SCAN relaxation in a fixed cell, 4 runs (spin-polarised, cell with vacuum): from 75 s (24 atoms, 64 k-points, 5 steps) to 7.1 min (72 atoms, 24 k-points, 5 steps) on 16 vCPUs (AMD EPYC), summing to 18 min.", "r²SCAN single point, 8 runs (spin-polarised): from 33 s (12 atoms, 1,210 k-points) to 8.8 min (72 atoms, 44 k-points, cell with vacuum) on 16 vCPUs (AMD EPYC), summing to 21 min.", "Together these used 12 vCPU-hours.", "These runs were for 4 cuts of its faces together."]}}